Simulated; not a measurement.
{"formula": "Sc2Au7Zn12", "space_group": "P-3", "property": "relaxed structure and formation energy", "method": {"name": "r²SCAN", "program": "our DFT code", "known_error": "On alloys and other crystals with few anions or none in our tests, it missed measured formation enthalpies by 0.05 eV per atom and volumes by 1.5% on average. Its competing phases and elements may have used any of our builds. Put on one zero, their energies agreed within 0.13 meV per atom in nine of ten, but about one magnetic run in fifty ended in another state."}, "notes": ["A learned potential took the relaxation's first steps, and DFT finished it. No distortion of lower symmetry was looked for, except any that an order of spins or orbitals brings, so the crystal may be unstable against one.", "The values with spin–orbit coupling rest on a further run, with no atom moved. All the others leave it out. In our tests on six compounds, our DFT code and VASP differed by 0.01 eV per atom on average in the coupling's effect on the formation energy.", "The hull is built from a list of measured and predicted phases of these elements, in the same method. Most of those were relaxed by a learned potential and then loosely by DFT, which in a few left the potential's cell as it was.", "In our tests the cohesive energies of 22 transition metals missed by 0.4 eV per atom on average, and a compound carries its elements' errors in proportion.", "The states at the Fermi level are averaged over about 0.1 eV.", "A label such as Au1 counts that element's sites, in the structure's order.", "The formation energy is relative to hcp Sc (ferromagnetic in r²SCAN, unlike the real metal; the moments lower that metal by about 40 meV per Sc atom), fcc Au and hcp Zn.", "Our list of phases has no other structure of this formula, so none was compared."], "structure": {"cell": {"a": 11.192, "c": 3.203}, "sites": [["Sc", "2d", "1/3", "2/3", 0.251], ["Au", "1a", 0, 0, 0], ["Au", "6g", 0.1427, 0.4269, 0.7463], ["Zn", "6g", 0.0679, 0.6138, 0.7493], ["Zn", "6g", 0.0774, 0.8274, 0.2543]], "relaxed_in": "r²SCAN", "before_relaxation": {"source": "a calculated one from the Alexandria database", "space_group": "P-3", "cell": {"a": 11.323, "c": 3.238}, "sites": [["Sc", "2d", "1/3", "2/3", 0.253], ["Au", "1a", 0, 0, 0], ["Au", "6g", 0.1436, 0.4279, 0.7474], ["Zn", "6g", 0.0677, 0.6136, 0.7495], ["Zn", "6g", 0.0774, 0.8273, 0.2608]]}}, "values": {"formation_energy_eV_per_atom": -0.321, "energy_above_hull_meV_per_atom": 39, "cohesive_energy_eV_per_atom": 2.69, "band_gap_eV": 0.0, "states_at_fermi_level_per_eV_per_atom": 0.34, "unenhanced_sommerfeld_coefficient_mJ_per_K2_per_mol_of_atoms": 0.8, "density_g_per_cm3": 10.77, "volume_Å3_per_atom": 16.54, "magnetic_order": "none", "formation_energy_with_spin_orbit_eV_per_atom": -0.338, "band_gap_with_spin_orbit_eV": 0.0, "states_at_fermi_level_with_spin_orbit_per_eV_per_atom": 0.34, "dimensions_of_bonding": 3, "is_polar": false, "nearest_neighbours_Å": {"Au–Zn": 2.59, "Sc–Au": 2.92}, "neighbours": {"Sc": "6 Au (3 at 2.92 and 3 at 2.94 Å), 6 Zn at 3.16 Å and 2 Sc at 3.20 Å", "Au1": "6 Zn at 2.61 Å and 2 Au at 3.20 Å", "Au2": "7 Zn at 2.59 to 2.71 Å, 2 Sc at 2.92 and 2.94 Å and 2 Au at 3.20 Å", "Zn1": "4 Au at 2.59 to 2.70 Å, 6 Zn (4 at 2.73 to 2.84 and 2 at 3.20 Å) and 2 Sc at 3.16 Å [anticuboctahedron]", "Zn2": "4 Au (1 at 2.61, 2 at 2.68 and 1 at 2.71 Å) and 8 Zn at 2.83 to 3.20 Å"}, "lowest_mixture_of_other_formulas": [{"formula": "AuZn3", "space_group": "Pm-3n", "share_of_atoms": 0.65, "formation_energy_eV_per_atom": -0.18, "structure_is_from": "the Materials Project"}, {"formula": "ScAu2", "space_group": "I4/mmm", "share_of_atoms": 0.256, "formation_energy_eV_per_atom": -0.874, "structure_is_from": "the Materials Project"}, {"formula": "Sc2Zn17", "space_group": "R-3m", "share_of_atoms": 0.094, "formation_energy_eV_per_atom": -0.212, "structure_is_by_analogy": true}], "energy_above_that_mixture_meV_per_atom": 39}, "notes_on_the_results": {"notes": ["No lower state came from starting with parallel or opposed spins."]}, "run_times": {"relaxation_and_ground_state": ["The learned potential PET-MAD, first guess at the structure, which DFT may not use (21 atoms): 12 s on 4 vCPUs (AMD EPYC).", "Our DFT code, r²SCAN single point, 2 runs (21 atoms): 27 s (96 k-points, light settings) and 37 s (28 k-points, spin-polarised) on 4 vCPUs (Intel Xeon).", "Our DFT code, r²SCAN single point, 8 runs: from 20 s (21 atoms, 96 k-points, spin-polarised, light settings) to 62 s (42 atoms, 48 k-points, spin-polarised, light settings) on 16 vCPUs (Intel Xeon), summing to 5.3 min.", "Our DFT code, r²SCAN relaxation, 2 runs (21 atoms, 5 steps): 31 s (144 k-points) and 41 s (375 k-points) on 16 vCPUs (Intel Xeon).", "Our DFT code, r²SCAN single point with band energies (21 atoms, 144 k-points, bands at 114 k-points): 57 s on 16 vCPUs (Intel Xeon).", "Our DFT code, r²SCAN single point with density of states (21 atoms, 81 k-points, 648-point k-mesh for the density of states): 34 s on 16 vCPUs (Intel Xeon).", "Our DFT code, r²SCAN+SOC single point with density of states (21 atoms, 81 k-points, 648-point k-mesh for the density of states): 1.8 min on 16 vCPUs (Intel Xeon).", "Together these used 2.7 vCPU-hours."]}}